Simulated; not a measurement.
{"formula": "La3Y4Ag", "space_group": "P4/mmm", "property": "plasma frequency and Fermi velocity", "method": {"name": "r²SCAN", "program": "The DFT code and BoltzTraP2 26.3.1", "known_error": "In our tests on 28 metals, its plasma frequencies missed the measured ones by 13% in the median and were mostly too high, most of all in the magnets Fe and FeSn, at 1.7 and 2.6 times the measured."}, "notes": ["BoltzTraP2 interpolated the bands from 220 irreducible k-points. The sums over the Fermi surface are at 300 K, without spin–orbit coupling. The plasma frequency is Drude's, unscreened. All electrons are taken to have one mean free path λ, which isn't calculated. Correlations that make electrons heavier are left out.", "These are the figures of the magnetic order that is given, and can change much with that order.", "The remaining notes are on the crystal's structure and ground state.", "r²SCAN can give a metal moments that are too large, or that the real one lacks, and can choose the wrong order."], "values": {"plasma_frequency_eV": 2.99, "rms_fermi_velocity_1e5_m_per_s": 3.91, "resistivity_times_mean_free_path_1e-16_ohm_m2": 22.1, "lowest_plasma_frequency_eV": 1.21, "highest_plasma_frequency_eV": 3.55, "resistivity_times_mean_free_path_along_best_axis_1e-16_ohm_m2": 15.7, "resistivity_times_mean_free_path_along_worst_axis_1e-16_ohm_m2": 117}, "structure": {"cell": {"a": 3.749, "c": 18.529}, "sites": [["La", "1a", 0, 0, 0], ["La", "2g", 0, 0, 0.2709], ["Y", "2h", 0.5, 0.5, 0.1357], ["Y", "2h", 0.5, 0.5, 0.4074], ["Ag", "1b", 0, 0, 0.5]], "relaxed_in": "r²SCAN", "starting_structure": "a calculated one from the Alexandria database"}, "ground_state": {"method": "r²SCAN", "program": "dft", "energy_above_hull_meV_per_atom": 19, "magnetic_order": "antiferromagnetic"}, "notes_on_the_results": {"notes": ["The plasma frequency is 3.55 eV in the ab plane and 1.21 along c, with a root mean square of 2.99. On their own k-mesh, these sums have 0.73 states per eV and atom at the Fermi level.", "The resistivity times λ is 15.7 × 10⁻¹⁶ Ω m² in the ab plane and 117 along c, with a harmonic mean of 22.1."]}, "run_times": {"this_property": ["r²SCAN single point with band energies, 5 runs (8 atoms, 507 k-points, spin-polarised): from 32 s (bands at 45 k-points) to 75 s (bands at 320 k-points) on 16 vCPUs (AMD EPYC), summing to 4.3 min.", "BoltzTraP2, band interpolation and Boltzmann transport, 3 runs (8 atoms, 16 bands): from 9 s (45 irreducible k-points) to 9 s (220 irreducible k-points) on 4 vCPUs (Intel Xeon), summing to 27 s.", "Together these used 71 vCPU-minutes."]}}